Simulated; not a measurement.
{"formula": "MgAl2O4", "space_group": "Fd-3m", "property": "a dopant's or impurity's charge states, levels and formation energy", "of": {"defect": "Sn on Mg's site"}, "series": ["Guests on Mg's site in MgAl2O4 (Fd-3m)", "Sn on Mg's site in different crystals"], "results": {"r²SCAN": {"method": {"name": "r²SCAN supercell at one k-point, searched from several starting structures in PBEsol, corrected for its size, and set against HSE06's band edges, with the energies of the states that are stable or nearly so from a larger supercell of 182 atoms", "program": "VASP 6.6.1 for the supercells and the alignment of the band edges, and our DFT code for the host's permittivities, gap in HSE06 and competing phases, with our own scripts for the search, the relaxations and the size correction", "known_error": "As it's run here, against 16 measured levels of s and p elements on a site (12 in Si or Ge), this method was 0.09 eV off on average, or 7% of the gap (34% at worst), where guessing mid-gap is 31% off. That passed our mark. It gave no value for 2 more. The tests of the method as it's run here weren't blind: the calculation, and our rules for which values count, were refined after results on those cases had been seen, though nothing was fitted to them. Formation energies were checked only for 8 interstitial 3d metals in Si, and were 0.43 eV (16%) from measured ones on average, and mostly too low.", "formation_energies": "They are VASP's, all lowered by 0.19 eV, which is our DFT code's difference from it on single points at a charge of +2, each with its own elements. That is because VASP's PAW files here are lighter."}, "values": {"host_band_gap_in_HSE06_eV": 7.18, "stable_charges": [2, 1, 0], "further_charges_may_be_stable": true, "transition_levels": [{"charges": "+2/+1", "above_valence_band_eV": 4.05, "below_conduction_band_eV": 3.13}, {"charges": "+1/0", "above_valence_band_eV": 4.61, "below_conduction_band_eV": 2.57}], "formation_energy_with_fermi_level_at_valence_band_top_eV": {"+2": -5.43, "+1": -1.38, "0": 3.23}, "formation_energy_with_fermi_level_in_mid_gap_eV": 1.75, "growth_for_these_energies": {"favours_the_defect": "most", "chemical_potentials_from_elements_at_0_K_eV": {"Sn": 0.0, "Mg": -3.44}, "in_equilibrium_with": ["elemental Sn", "solid SnO₂ from the Materials Project", "solid Al₂O₃ from the Materials Project"]}, "unpaired_electrons": {"+2": 0, "+1": 1, "0": 0}, "capture_of_a_carrier": {"charge_before": 1, "captures": "hole", "zero_phonon_line_eV": 4.05, "relaxation_energy_eV": 1.26, "mean_phonon_energy_meV": 86, "huang_rhys_factor": 14.6, "classical_barrier_to_nonradiative_capture_eV": 1.55, "emission_peak_if_radiative_eV": 2.79, "emission_width_at_300_K_eV": 0.81}}, "bader_charges": {"method": "Bader's partition of r²SCAN's density in our DFT code, on VASP's structures and spins, in units of e. They are usually much smaller than formal charges.", "by_the_cell's_charge": {"+2": {"guest": 2.49, "atom_that_it_replaces": 1.75, "nearest_neighbours": [{"element": "O", "count": 4, "mean_charge": -1.53, "in_the_perfect_crystal": -1.73}]}, "+1": {"guest": 1.97, "atom_that_it_replaces": 1.75, "nearest_neighbours": [{"element": "O", "count": 4, "mean_charge": -1.59, "in_the_perfect_crystal": -1.73}]}, "0": {"guest": 1.48, "atom_that_it_replaces": 1.75, "nearest_neighbours": [{"element": "O", "count": 4, "mean_charge": -1.67, "in_the_perfect_crystal": -1.73}]}}}, "second_code": {"method": "Our DFT code repeated the stable states in r²SCAN as single points on VASP's structures and spins, with its own PAW files and its own energies of the elements. It then searched each for a lower electronic state, with the spin free and the atoms held. The structures, the band edges, any change in a larger supercell and any hydrogen-like estimate are taken from the first calculation, so those aren't checked.", "levels_above_valence_band": {"(+2/+1)": {"VASP_eV": 4.05, "dft_eV": 4.11, "difference_as_percent_of_the_gap": 0.8}, "(+1/0)": {"VASP_eV": 4.61, "dft_eV": 4.63, "difference_as_percent_of_the_gap": 0.3}}, "formation_energy_from_the_elements_in_mid_gap": {"VASP_eV": 5.38, "dft_eV": 5.19, "difference_as_percent": -3.5}, "search_by_charge": {"+2": "It found no state more than 0.05 eV lower.", "+1": "It found no state more than 0.05 eV lower.", "0": "It found no state more than 0.05 eV lower."}}, "g0w0": {"method": "Our DFT code ran G₀W₀ from r²SCAN, without spin–orbit coupling, on the host's own cell, with a k-mesh of 3×3×3, and on the defect's closed shells, with the supercell's 84 sites and one k-point. A closed shell's quasiparticle gives the level with the atoms held, and our own code corrects that for the cell's size, taking its charge as a point. VASP's energy of the relaxation that follows is added where an electron leaves, and subtracted where one arrives. A level that takes several electrons at once is the mean of its steps. These levels weren't converged in the cell's size or checked against measurements, and a d or f level can depend strongly on the functional from which G₀W₀ starts.", "host's_gap_eV": 8.76, "levels": {"(+2/+1)": {"r²SCAN's_level_as_percent_of_HSE06's_gap": 56, "G₀W₀'s_level_above_its_valence_band_eV": 4.82, "as_percent_of_its_gap": 55, "steps": [{"from_charge": 2, "to_charge": 1, "G₀W₀'s_level_with_the_atoms_held_eV": 6.12, "r²SCAN's_relaxation_energy_eV": 1.25, "change_in_a_larger_supercell_eV": -0.05}]}, "(+1/0)": {"r²SCAN's_level_as_percent_of_HSE06's_gap": 64, "G₀W₀'s_level_above_its_valence_band_eV": 5.26, "as_percent_of_its_gap": 60, "steps": [{"from_charge": 0, "to_charge": 1, "G₀W₀'s_level_with_the_atoms_held_eV": 4.23, "r²SCAN's_relaxation_energy_eV": 1.12, "change_in_a_larger_supercell_eV": -0.09}]}}}}, "HSE06": {"method": {"name": "HSE06 supercell at one k-point, with the atoms relaxed from where r²SCAN left them after a search in PBEsol, and corrected for its size, with r²SCAN's changes of energy in a larger supercell of 182 atoms", "program": "Our DFT code, after the semilocal runs in VASP 6.6.1, with our own scripts for the search, the relaxations and the size correction", "known_error": "As it's run here, against 18 measured levels of s and p elements on a site (13 in Si or Ge), this method was 0.08 eV off on average, or 9% of the gap (36% at worst), and mostly too high, where guessing mid-gap is 32% off. That passed our mark. The tests of the method as it's run here weren't blind: the calculation, and our rules for which values count, were refined after results on those cases had been seen, though nothing was fitted to them."}, "values": {"host_band_gap_eV": 7.18, "stable_charges": [2, 1, 0], "further_charges_may_be_stable": true, "transition_levels": [{"charges": "+2/+1", "above_valence_band_eV": 4.1, "below_conduction_band_eV": 3.08}, {"charges": "+1/0", "above_valence_band_eV": 4.54, "below_conduction_band_eV": 2.64}], "capture_of_a_carrier": {"charge_before": 1, "captures": "hole", "zero_phonon_line_eV": 4.1, "relaxation_energy_eV": 1.31, "mean_phonon_energy_meV": 88, "huang_rhys_factor": 14.9, "classical_barrier_to_nonradiative_capture_eV": 1.5, "emission_peak_if_radiative_eV": 2.79, "emission_width_at_300_K_eV": 0.82}}}, "DD-RSH-CAM": {"method": {"name": "DD-RSH-CAM supercell at one k-point, with the atoms relaxed from where r²SCAN left them after a search in PBEsol, and corrected for its size, with r²SCAN's changes of energy in a larger supercell of 182 atoms", "program": "Our DFT code, after the semilocal runs in VASP 6.6.1, with our own scripts for the search, the relaxations and the size correction", "known_error": "As it's run here, against 16 measured levels of s and p elements on a site (13 in Si or Ge), this method was 0.10 eV off on average, or 10% of the gap (42% at worst), and mostly too high, where guessing mid-gap is 31% off. That passed our mark. It gave no value for 2 more. The tests of the method as it's run here weren't blind: the calculation, and our rules for which values count, were refined after results on those cases had been seen, though nothing was fitted to them."}, "values": {"host_band_gap_eV": 9.23, "stable_charges": [2, 1, 0], "further_charges_may_be_stable": true, "transition_levels": [{"charges": "+2/+1", "above_valence_band_eV": 5.67, "below_conduction_band_eV": 3.57}, {"charges": "+1/0", "above_valence_band_eV": 6.03, "below_conduction_band_eV": 3.21}], "capture_of_a_carrier": {"charge_before": 1, "captures": "hole", "zero_phonon_line_eV": 5.67, "relaxation_energy_eV": 1.45, "mean_phonon_energy_meV": 89, "huang_rhys_factor": 16.4, "classical_barrier_to_nonradiative_capture_eV": 3.05, "emission_peak_if_radiative_eV": 4.21, "emission_width_at_300_K_eV": 0.87}}}}, "agreement": "The functionals r²SCAN, HSE06 and DD-RSH-CAM agree that this defect can turn positive (a donor level), and that it is stable at a charge of +2, +1 and 0. A level counts here however deep it is, and needn't dope the crystal. Further charges may be stable in each. Of the levels that can be compared, (+2/+1) differs most: r²SCAN, HSE06 and DD-RSH-CAM put it 56%, 57% and 61% of the way up their gaps, and differ by 5% of the gap. These results aren't independent: the hybrids start from r²SCAN's structures and spins, or from each other's, and try no other charge, and r²SCAN takes HSE06's band edges.", "formation_energy_from_the_elements_in_mid_gap": {"about": "The guest comes from its element at 0 K, and any atom that it replaces returns to its own, so no compound limits their chemical potentials. The Fermi level is in the middle of HSE06's gap, and each method has its own lowest charge there. The elements have r²SCAN's structures and magnetic orders in each method, but for weak moments and moves worth under 0.05 eV, and any change that r²SCAN found in a larger supercell is added in each. Unless it's noted otherwise, the r²SCAN and rev-vdW-DF2 values are VASP's, shifted by our DFT code's difference from it on single points in r²SCAN. The HSE06 value comes from the same code and supercells as its levels, with no dispersion forces. The rev-vdW-DF2 value comes from single points in VASP on r²SCAN's structures and spins, at each charge within 0.5 eV of the lowest in r²SCAN. HSE06's and rev-vdW-DF2's formation energies haven't been checked against measurements.", "r²SCAN": {"program": "VASP, shifted towards our DFT code", "charge": 2, "energy_eV": 5.19}, "HSE06": {"program": "our DFT code", "charge": 2, "energy_eV": 5.27, "by_charge_with_fermi_level_at_valence_band_top_eV": {"+2": -1.91, "+1": 2.19, "0": 6.73}}, "rev-vdW-DF2": {"program": "VASP, shifted towards our DFT code", "charge": 2, "energy_eV": 5.2}, "agreement": {"on_the_sign": "they agree", "spread_eV": 0.08, "spread_as_percent_of_the_mean_size": 2}}, "explaining_quantities": {"about": "These are for the first supercell, and the charges that came out stable, except those whose energy is only an estimate. Each functional relaxes from the last one's structure, and stops once it's predicted to gain under 8 meV more (16 in r²SCAN, after its first step), so distances may be a few hundredths of an Å off its own minimum, or still the last one's. One k-point can split bonds that should be equal, by as much as 6% for a soft centre in a narrow gap, and so a splitting of that size doesn't show a real distortion. A guest's move off its site may be false too. Orbitals are Kohn–Sham ones at the supercell's one k-point, which misses the band edges, and count from that functional's own valence-band top with no correction for the cell's charge, so they aren't transition levels. The nearest atoms needn't all be bonded.", "host_band_edges_on_r²SCAN's_structure_with_the_mean_potentials_aligned": {"r²SCAN": {"valence_band_top_eV": 0.0, "conduction_band_bottom_eV": 6.2}, "HSE06": {"valence_band_top_eV": -0.86, "conduction_band_bottom_eV": 6.32}}, "host_static_permittivity_in_r²SCAN_principal_values": [8.0, 8.0, 8.0], "r²SCAN": {"moments_and_shares": "within VASP's atomic spheres", "nearest_atoms_of_the_replaced_atom_Å": {"O": [1.94, 1.94, 1.94, 1.94]}, "by_charge": {"+2": {"no_atom_moved_in_this_functional": true, "nearest_atoms_Å": {"O": [1.93, 1.94, 1.94, 1.94]}, "guest_off_its_site_Å": 0.01, "largest_move_of_a_host_atom_Å": 0.07, "the_cell's_moment_μB": 0, "highest_filled_orbital": {"eV": -0.09, "percent_on_the_guest": 0}, "lowest_empty_orbital": {"eV": 4.3, "percent_on_the_guest": 37}}, "+1": {"no_atom_moved_in_this_functional": true, "nearest_atoms_Å": {"O": [2.04, 2.04, 2.04, 2.04]}, "guest_off_its_site_Å": 0.0, "largest_move_of_a_host_atom_Å": 0.1, "the_cell's_moment_μB": 1, "moment_on_the_guest_μB": 0.27, "highest_filled_orbital": {"eV": 3.52, "percent_on_the_guest": 38}, "lowest_empty_orbital": {"eV": 4.42, "percent_on_the_guest": 38}}, "0": {"no_atom_moved_in_this_functional": true, "nearest_atoms_Å": {"O": [2.14, 2.14, 2.14, 2.14]}, "guest_off_its_site_Å": 0.01, "largest_move_of_a_host_atom_Å": 0.2, "the_cell's_moment_μB": 0, "highest_filled_orbital": {"eV": 3.81, "percent_on_the_guest": 37}, "lowest_empty_orbital": {"eV": 6.95, "percent_on_the_guest": 18}}}}, "HSE06": {"moments_and_shares": "Hirshfeld's and Voronoi's, in our DFT code", "nearest_atoms_of_the_replaced_atom_Å": {"O": [1.94, 1.94, 1.94, 1.94]}, "by_charge": {"+2": {"nearest_atoms_Å": {"O": [1.92, 1.92, 1.92, 1.93]}, "guest_off_its_site_Å": 0.0, "largest_move_of_a_host_atom_Å": 0.07, "the_cell's_moment_μB": 0, "highest_filled_orbital": {"eV": -0.09, "percent_on_the_guest": 0}, "lowest_empty_orbital": {"eV": 5.68, "percent_on_the_guest": 33}}, "+1": {"nearest_atoms_Å": {"O": [2.03, 2.03, 2.03, 2.03]}, "guest_off_its_site_Å": 0.0, "largest_move_of_a_host_atom_Å": 0.09, "the_cell's_moment_μB": 1, "moment_on_the_guest_μB": 0.36, "highest_filled_orbital": {"eV": 4.0, "percent_on_the_guest": 36}, "lowest_empty_orbital": {"eV": 5.67, "percent_on_the_guest": 34}}, "0": {"no_atom_moved_in_this_functional": true, "nearest_atoms_Å": {"O": [2.14, 2.14, 2.14, 2.14]}, "guest_off_its_site_Å": 0.01, "largest_move_of_a_host_atom_Å": 0.2, "the_cell's_moment_μB": 0, "highest_filled_orbital": {"eV": 4.12, "percent_on_the_guest": 36}, "lowest_empty_orbital": {"eV": 7.94, "percent_on_the_guest": 11}}}}, "DD-RSH-CAM": {"moments_and_shares": "Hirshfeld's and Voronoi's, in our DFT code", "nearest_atoms_of_the_replaced_atom_Å": {"O": [1.95, 1.95, 1.95, 1.95]}, "by_charge": {"+2": {"nearest_atoms_Å": {"O": [1.92, 1.93, 1.92, 1.93]}, "guest_off_its_site_Å": 0.0, "largest_move_of_a_host_atom_Å": 0.07, "the_cell's_moment_μB": 0, "highest_filled_orbital": {"eV": -0.1, "percent_on_the_guest": 0}, "lowest_empty_orbital": {"eV": 8.05, "percent_on_the_guest": 32}}, "+1": {"nearest_atoms_Å": {"O": [2.03, 2.03, 2.03, 2.03]}, "guest_off_its_site_Å": 0.0, "largest_move_of_a_host_atom_Å": 0.08, "the_cell's_moment_μB": 1, "moment_on_the_guest_μB": 0.35, "highest_filled_orbital": {"eV": 4.61, "percent_on_the_guest": 38}, "lowest_empty_orbital": {"eV": 8.02, "percent_on_the_guest": 34}}, "0": {"nearest_atoms_Å": {"O": [2.14, 2.14, 2.14, 2.14]}, "guest_off_its_site_Å": 0.01, "largest_move_of_a_host_atom_Å": 0.2, "the_cell's_moment_μB": 0, "highest_filled_orbital": {"eV": 4.7, "percent_on_the_guest": 38}, "lowest_empty_orbital": {"eV": 10.05, "percent_on_the_guest": 11}}}}}, "structure": {"host": {"relaxed_in": "r²SCAN", "relaxed_by": "our DFT code", "origin_choice": 2, "cell": {"a": 8.085}, "sites": [["Mg", "8a", 0.125, 0.125, 0.125], ["Al", "16d", 0.5, 0.5, 0.5], ["O", "32e", 0.2636, 0.2636, 0.2636]], "starting_structure": "a measured one from the Crystallography Open Database"}, "defect_in_r²SCAN": {"supercell_vectors_Å": [[-8.085, -4.042, 4.042], [-4.042, 4.042, 8.085], [-4.042, 8.085, -4.042]], "the_16_nearest_atoms_from_the_guest_by_charge_Å": {"+2": [["O", -1.12, 1.11, -1.12], ["O", 1.12, 1.11, 1.12], ["O", 1.12, -1.13, -1.11], ["O", -1.11, -1.13, 1.12], ["O", 0.89, 0.89, -3.12], ["O", 0.89, 3.12, -0.89], ["O", -3.12, 0.89, 0.9], ["O", -0.89, 3.12, 0.9], ["O", -0.89, -0.9, -3.12], ["O", -3.12, -0.9, -0.89], ["O", 3.13, -0.89, 0.89], ["O", 0.89, -0.89, 3.13], ["O", 3.13, 0.89, -0.9], ["O", -0.9, 0.89, 3.13], ["O", -0.89, -3.14, -0.89], ["O", 0.9, -3.14, 0.9]], "+1": [["O", 1.18, 1.18, 1.18], ["O", 1.18, -1.18, -1.18], ["O", -1.18, -1.18, 1.18], ["O", -1.18, 1.18, -1.18], ["O", -0.89, 0.89, 3.13], ["O", 0.89, -3.13, 0.89], ["O", 3.13, 0.89, -0.9], ["O", 0.89, -0.89, 3.14], ["O", -0.9, -3.14, -0.9], ["O", 3.14, -0.89, 0.89], ["O", -3.14, 0.89, 0.89], ["O", -0.89, 3.14, 0.89], ["O", 0.89, 3.14, -0.9], ["O", 0.89, 0.89, -3.14], ["O", -3.14, -0.9, -0.89], ["O", -0.89, -0.9, -3.14]], "0": [["O", 1.23, 1.24, 1.23], ["O", 1.25, -1.22, -1.24], ["O", -1.24, -1.22, 1.25], ["O", -1.23, 1.25, -1.23], ["O", -0.89, -3.12, -0.89], ["O", 0.89, -3.12, 0.89], ["O", -0.88, 0.89, 3.14], ["O", 3.14, 0.89, -0.88], ["O", -3.15, -0.89, -0.89], ["O", -0.88, -0.89, -3.15], ["O", -3.15, 0.9, 0.9], ["Al", -1.03, -3.06, 1.04], ["Al", 1.04, -3.06, -1.03], ["O", 0.91, 0.9, -3.15], ["O", 0.91, -0.89, 3.15], ["O", 3.15, -0.89, 0.91]]}}}, "notes": {"on all the methods": ["Charges from +2 to 0 were calculated, in a supercell of 84 atoms whose images lie 9.9 Å apart. There, at one mean-value k-point, away from Γ, VASP relaxed 22 defect structures with PBEsol, and then, with r²SCAN, the best at each charge that the defect held. A relaxation stops, often at its first step in the second functional, once it is predicted to gain under 4 meV more in the first or 8 meV in the second (16 after its first step), and that gain is counted. One that runs out of steps may have up to 50 meV left. The size correction (after Kumagai and Oba) uses a static permittivity of 8.0. Of the structures in PBEsol, 12 began from random distortions, at charges of +2, +1 and 0. Where PBEsol left other forms near the best there, the lowest few were relaxed in r²SCAN too. That stage found no clearly lower state that is counted.", "No run was made at a negative charge, since the search stops where PBEsol shows no level of the defect's own for more electrons, so such a state isn't ruled out.", "Only the nearest neighbours are listed, so longer bonds may be left out.", "Every value leaves out spin–orbit coupling, which in r²SCAN hardly changes the host's gap.", "The host was relaxed with its symmetry kept. On a coarser k-mesh that both codes took, VASP's gap with the supercell's PAW files differs from our DFT code's in HSE06 by −0.018 eV (−0.3%), and in DD-RSH-CAM by −0.079 eV (−0.9%). The conduction-band bottom is set by our DFT code's gap, so depths below it from VASP's cells would change by as much against VASP's own.", "DD-RSH-CAM's share of exact exchange comes from the electronic permittivity in r²SCAN, and wasn't made self-consistent. Fitted to the screening in the random-phase approximation on r²SCAN's bands, its inverse range is 1.50 Å⁻¹.", "The search can still miss a lower structure. In 91 settled defects of a random sample, twelve further random starting structures at each charge that they held lowered the least energy at some Fermi level by over 0.1 eV in 11, in r²SCAN's first supercell. The median of those falls was 0.4 eV (17% of the gap), and the largest 1.9 eV. Counting unstable charges too, 27 of 424 states fell by over 0.1 eV. This record's values include no such further random structures.", "To scale any error here, 0.1 eV is 1.4% of this crystal's gap in HSE06. The tests and other runs of ours that the methods' notes cite mostly used earlier builds of the programs."], "on r²SCAN": ["Aligned by the mean electrostatic potential, HSE06's valence-band top lies 0.86 eV below r²SCAN's, and its conduction-band bottom 0.11 eV above r²SCAN's, whose gap is 6.20 eV with the supercell's settings. Unless it is said below, a deep level stays put while those edges move, so its depth changes by that edge's shift.", "With r²SCAN, VASP also relaxed the states that are stable or nearly so in a larger supercell, of 182 atoms whose images lie 12.8 Å apart, and corrected them likewise. That changed their energies by +0.06 eV at +2, +0.01 eV at +1 and −0.07 eV at 0. The results include those changes, while the structures and the relaxation that follows a capture are the first cell's. Any other charge takes the change of the nearest one that was repeated. Counting from the valence-band top, the first cell alone gave (+2/+1) at 4.10 eV; (+1/0) at 4.70 eV.", "At a charge of +2, it has 4 O at 1.94 Å, where Mg had 4 O at 1.94 Å. At a charge of +1, with one unpaired electron and 92% of the atoms' spin on one Sn and four O, it has 4 O at 2.04 Å, where Mg had 4 O at 1.94 Å. At a charge of 0, it has 4 O at 2.14 Å, where Mg had 4 O at 1.94 Å.", "At a charge of +1 the defect can capture a hole from the valence-band top, which frees 4.05 eV. The atoms then move, by 1.1 amu^½ Å in mass-weighted distance, and give 1.26 eV to phonons, so the emission peaks at 2.79 eV. Of that relaxation, 0.48 eV is the correction for the cell's size, mostly for the ions' polarisation beyond it. The motion and its forces are only those within the cell. By the forces that set off that motion, the phonons' mean energy is 86 meV, and so the Huang–Rhys factor is 15. That makes the band 0.78 eV wide at half its height in the cold, and 0.81 eV at 300 K. The two states' parabolas cross 1.5 eV up, which is the classical barrier to capture without light. Any error in HSE06's gap passes into these energies. Stiff modes rule the phonons' mean energy, so the Huang–Rhys factor is a lower bound. The hole is taken from its band's edge, though by this method it first traps itself in this crystal, by 0.67 eV, which would lower the zero-phonon line by as much. In our tests of an earlier version of this method in GaN, emission peaks were 0.15 to 0.9 eV too low, or 4 to 26% of its gap.", "O₂ is taken as no richer than at 1000 K and 1 bar, and all else is at 0 K. With the Fermi level less than 2.72 eV above the valence-band top its energy is below zero, so it would form until it had pushed the Fermi level back.", "HSE06 often makes so wide a gap too narrow, by a few tenths of an eV or, in the widest, by over 2 eV, so levels may lie further from one edge or both than is given, and one just inside the true gap may be missed. The edges' error also passes into the formation energies of charged states, and of those with a shallow or localised carrier.", "The chemical potentials rest on energies at 0 K in r²SCAN, by our DFT code, of the elements, the host and any competing phases, each relaxed within its symmetry and searched for lower magnetic states in small cells. Those phases were picked from lists of known and predicted crystals by earlier calculations and learned potentials' estimates, so one may have been missed. Unmeasured cells that seem to be only the host with a little of the guest weren't counted."], "on HSE06": ["Our DFT code then relaxed the perfect cell and three of the defect's structures in HSE06, on the same lattice. The perfect cell's atoms hardly moved. The valence-band top and the gap of 7.18 eV are HSE06's by our DFT code for the crystal's own cell, whose atoms were relaxed likewise, but on a k-mesh and with its symmetry kept. That hardly changed the gap.", "At each structure's end our DFT code searched for a lower electronic state, with the net spin free. The atoms were held in that search, so it can miss a state that is lower only once they have moved. For the states that count it found none more than 0.03 eV lower.", "With r²SCAN, VASP also relaxed the states that are stable or nearly so in a larger supercell, of 182 atoms whose images lie 12.8 Å apart, and corrected them likewise. That changed their energies by +0.06 eV at +2, +0.01 eV at +1 and −0.07 eV at 0. HSE06 wasn't run in that cell, and its energies at those charges are given the same changes. Any other charge takes the change of the nearest one that was repeated.", "As the Fermi level rises through the gap, the defect's charge goes from +2 to +1, then 0. (+2/+1) lies 4.10 eV above the valence-band top and 3.08 eV below the conduction-band bottom. (+1/0) lies 4.54 eV above the valence-band top and 2.64 eV below the conduction-band bottom. No negative state was found to be stable in the gap.", "Counting from the valence-band top, the study from r²SCAN's energies, in the same gap, has (+2/+1) at 4.05 eV; (+1/0) at 4.61 eV.", "At a charge of +2, it has 4 O at 1.92 Å, where Mg had 4 O at 1.94 Å. At a charge of +1, with one unpaired electron and 36% of the atoms' spin on one Sn, it has 4 O at 2.03 Å, where Mg had 4 O at 1.94 Å. At a charge of 0, it has 4 O at 2.14 Å, where Mg had 4 O at 1.94 Å.", "The defect's own relaxation in HSE06 gained 0.01 eV at +2, 0.00 eV at +1 and 0.00 eV at 0.", "At a charge of +1 the defect can capture a hole from the valence-band top, which frees 4.10 eV. The atoms then move, by 1.1 amu^½ Å in mass-weighted distance, and give 1.31 eV to phonons, so the emission peaks at 2.79 eV. Of that relaxation, 0.49 eV is the correction for the cell's size, mostly for the ions' polarisation beyond it. The motion and its forces are only those within the cell. By the forces that set off that motion, the phonons' mean energy is 88 meV, and so the Huang–Rhys factor is 15. That makes the band 0.80 eV wide at half its height in the cold, and 0.82 eV at 300 K. The two states' parabolas cross 1.5 eV up, which is the classical barrier to capture without light. Any error in HSE06's gap passes into these energies. Stiff modes rule the phonons' mean energy, so the Huang–Rhys factor is a lower bound. This hybrid's light, as it's calculated here, wasn't checked against measurement.", "HSE06 often makes so wide a gap too narrow, by a few tenths of an eV or, in the widest, by over 2 eV, so levels may lie further from one edge or both than is given, and one just inside the true gap may be missed."], "on DD-RSH-CAM": ["Our DFT code then relaxed the perfect cell and three of the defect's structures in DD-RSH-CAM, on the same lattice. The perfect cell's atoms moved by up to 0.01 Å, which gained 0.05 eV, and the defect's structures were given the same moves beforehand. The valence-band top and the gap of 9.24 eV are DD-RSH-CAM's by our DFT code for the crystal's own cell, whose atoms were relaxed likewise, but on a k-mesh and with its symmetry kept. That narrowed the gap by 0.02 eV. DD-RSH-CAM's share of exact exchange falls from 100% at short range to 34% at long range, which is the inverse of the crystal's electronic permittivity, and is half way between at 0.3 Å.", "At each structure's end our DFT code searched for a lower electronic state, with the net spin free. The atoms were held in that search, so it can miss a state that is lower only once they have moved. For the states that count it found none more than 0.03 eV lower.", "With r²SCAN, VASP also relaxed the states that are stable or nearly so in a larger supercell, of 182 atoms whose images lie 12.8 Å apart, and corrected them likewise. That changed their energies by +0.06 eV at +2, +0.01 eV at +1 and −0.07 eV at 0. DD-RSH-CAM wasn't run in that cell, and its energies at those charges are given the same changes. Any other charge takes the change of the nearest one that was repeated.", "As the Fermi level rises through the gap, the defect's charge goes from +2 to +1, then 0. (+2/+1) lies 5.67 eV above the valence-band top and 3.57 eV below the conduction-band bottom. (+1/0) lies 6.03 eV above the valence-band top and 3.21 eV below the conduction-band bottom. No negative state was found to be stable in the gap.", "Counting from the valence-band top, the study from r²SCAN's energies, in HSE06's gap of 7.2 eV, has (+2/+1) at 4.05 eV; (+1/0) at 4.61 eV. That puts (+2/+1) 3.13 eV and (+1/0) 2.57 eV below HSE06's conduction-band bottom.", "At a charge of +2, it has 4 O at 1.92 Å, where Mg had 4 O at 1.95 Å. At a charge of +1, with one unpaired electron and 35% of the atoms' spin on one Sn, it has 4 O at 2.03 Å, where Mg had 4 O at 1.95 Å. At a charge of 0, it has 4 O at 2.14 Å, where Mg had 4 O at 1.95 Å.", "The defect's own relaxation in DD-RSH-CAM gained 0.04 eV at +2, 0.02 eV at +1 and 0.01 eV at 0.", "At a charge of +1 the defect can capture a hole from the valence-band top, which frees 5.67 eV. The atoms then move, by 1.2 amu^½ Å in mass-weighted distance, and give 1.45 eV to phonons, so the emission peaks at 4.21 eV. Of that relaxation, 0.51 eV is the correction for the cell's size, mostly for the ions' polarisation beyond it. The motion and its forces are only those within the cell. By the forces that set off that motion, the phonons' mean energy is 89 meV, and so the Huang–Rhys factor is 16. That makes the band 0.85 eV wide at half its height in the cold, and 0.87 eV at 300 K. The two states' parabolas cross 3.0 eV up, which is the classical barrier to capture without light. Any error in DD-RSH-CAM's gap passes into these energies. Stiff modes rule the phonons' mean energy, so the Huang–Rhys factor is a lower bound. This hybrid's light, as it's calculated here, wasn't checked against measurement.", "In our tests on oxides of Zn, Cd or main-group metals, DD-RSH-CAM's gap was usually wider than the measured one, in nine of them by 0.7 eV on average. So this gap may be too wide, and levels may lie nearer one edge or both than is given."]}, "run_times": ["HSE06 single point, with a search for lower states, in our DFT code, 2 runs (84 atoms): 94 to 163 s each on 8 vCPUs (AMD EPYC).", "HSE06 relaxation, with a search for lower states, in our DFT code, 4 runs (84 atoms): 75 to 606 s each on 8 vCPUs (AMD EPYC, Intel Xeon).", "HSE06 band edges of the host in our DFT code (14 atoms): 12 s on 16 vCPUs (AMD EPYC).", "HSE06 relaxation of the host's own cell in our DFT code (14 atoms): 20 s on 8 vCPUs (AMD EPYC).", "HSE06 band edges of the host in our DFT code (14 atoms): 80 s on 8 vCPUs (Intel Xeon).", "DD-RSH-CAM single point, with a search for lower states, in our DFT code, 2 runs (84 atoms): 121 to 335 s each on 8 vCPUs (AMD EPYC).", "DD-RSH-CAM relaxation, with a search for lower states, in our DFT code, 4 runs (84 atoms): 305 to 1,489 s each on 8 vCPUs (AMD EPYC, Intel Xeon).", "DD-RSH-CAM band edges of the host in our DFT code (14 atoms): 18 s on 16 vCPUs (AMD EPYC).", "DD-RSH-CAM relaxation of the host's own cell in our DFT code (14 atoms): 108 s on 8 vCPUs (Intel Xeon).", "DD-RSH-CAM band edges of the host in our DFT code (14 atoms): 52 s on 8 vCPUs (AMD EPYC).", "HSE06 single point of a reference in our DFT code, 2 runs (2 atoms): 22 to 24 s each on 8 vCPUs (AMD EPYC).", "r²SCAN single point, with a search for lower states, in our DFT code, 4 runs (84 atoms): 34 to 109 s each on 8 vCPUs (AMD EPYC).", "r²SCAN single point of a reference in our DFT code, 2 runs (2 atoms): 3 to 4 s each on 8 vCPUs (AMD EPYC).", "G₀W₀ of the host in our DFT code (14 atoms): 7 s on 16 vCPUs (AMD EPYC).", "G₀W₀ of a doped supercell in our DFT code, 2 runs (84 atoms): 45 to 128 s each on 16 vCPUs (AMD EPYC)."]}